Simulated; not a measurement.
{"formula": "VSF3", "space_group": "P2_1/c", "property": "infrared spectrum", "method": {"name": "r²SCAN+U (U = 1 eV on V), from the harmonic vibrations at Γ and the Born charges, with those charges from Berry phases, and with the electronic permittivity in HSE06", "program": "dft", "known_error": "In our tests of r²SCAN on 200 measured infrared and Raman lines of 41 crystals, half of the frequencies were within 1.6% and nine in ten within 7%, soft ones worst, but no intensity was compared with a measurement; none of those tests was on a magnet."}, "notes": ["In our tests HSE06's electronic permittivity was 5% below the measured one in MnO, and 7 to 25% below PBEsol+U's in four oxides.", "By symmetry, the optical modes are 15Ag + 15Bg, seen in Raman spectra alone; and 14Au + 13Bu, seen in infrared spectra alone.", "Only a few kinds of bond are examined in naming a mode's motion, so it may also stretch others.", "The lines are at their harmonic, transverse frequencies. Stability away from Γ wasn't calculated. Intensities are areas, averaged over directions and for a mole of the formula as it's written. A relative one has the largest as 100, and is null where symmetry forbids the line. Brackets give the direction of the field that is absorbed. Only the main shares of the kinetic energy are given.", "The remaining notes are on the crystal's structure and ground state.", "In our tests on five chlorides and bromides, the gap in r²SCAN with a U was up to 1.5 eV too narrow. We have tested no fluoride, whose gap may be several eV too narrow.", "r²SCAN+U can choose the wrong magnetic order, or give one to a crystal that really has none."], "caution": "The crystal's structure or ground state is in some doubt; see the notes after the results.", "structure": {"cell": {"a": 6.024, "b": 5.173, "c": 9.86, "beta": 105.87}, "sites": [["V", "4e", 0.1365, 0.1208, 0.393], ["S", "4e", 0.4147, 0.077, 0.0576], ["F", "4e", 0.0645, 0.1033, 0.7629], ["F", "4e", 0.1306, 0.6713, 0.0269], ["F", "4e", 0.3846, -0.0065, 0.3477]], "relaxed_in": "r²SCAN+U (U = 1 eV on V)", "starting_structure": "a calculated one from the Open Quantum Materials Database"}, "values": {"infrared_active_lines": 27, "strongest_line_cm-1": 544, "its_intensity_km_per_mol": 507, "total_intensity_km_per_mol": 2108, "highest_polar_longitudinal_frequency_cm-1": 687, "lines": [{"frequency_cm-1": 75, "symmetry": "Ag", "relative_intensity": null, "raman_active": true, "kinetic_energy": "F 71%, V 27%"}, {"frequency_cm-1": 82, "symmetry": "Au (∥ b)", "relative_intensity": 0, "raman_active": false, "kinetic_energy": "F 39%, S 33%, V 28%"}, {"frequency_cm-1": 84, "symmetry": "Bu (⊥ b)", "relative_intensity": 2, "raman_active": false, "kinetic_energy": "F 66%, S 27%"}, {"frequency_cm-1": 93, "symmetry": "Bu (⊥ b)", "relative_intensity": 0, "raman_active": false, "kinetic_energy": "S 57%, F 35%"}, {"frequency_cm-1": 96, "symmetry": "Bg", "relative_intensity": null, "raman_active": true, "kinetic_energy": "F 57%, V 35%"}, {"frequency_cm-1": 98, "symmetry": "Au (∥ b)", "relative_intensity": 2, "raman_active": false, "kinetic_energy": "F 69%, S 23%"}, {"frequency_cm-1": 108, "symmetry": "Ag", "relative_intensity": null, "raman_active": true, "kinetic_energy": "F 88%"}, {"frequency_cm-1": 116, "symmetry": "Au (∥ b)", "relative_intensity": 0, "raman_active": false, "kinetic_energy": "F 84%"}, {"frequency_cm-1": 116, "symmetry": "Bg", "relative_intensity": null, "raman_active": true, "kinetic_energy": "F 82%"}, {"frequency_cm-1": 133, "symmetry": "Ag", "relative_intensity": null, "raman_active": true, "kinetic_energy": "F 80%"}, {"frequency_cm-1": 140, "symmetry": "Bg", "relative_intensity": null, "raman_active": true, "kinetic_energy": "F 68%, S 21%"}, {"frequency_cm-1": 145, "symmetry": "Ag", "relative_intensity": null, "raman_active": true, "kinetic_energy": "S 52%, F 30%, V 18%"}, {"frequency_cm-1": 146, "symmetry": "Au (∥ b)", "relative_intensity": 1, "raman_active": false, "kinetic_energy": "S 63%, F 23%"}, {"frequency_cm-1": 156, "symmetry": "Au (∥ b)", "relative_intensity": 0, "raman_active": false, "kinetic_energy": "F 54%, S 33%"}, {"frequency_cm-1": 163, "symmetry": "Bu (⊥ b)", "relative_intensity": 0, "raman_active": false, "kinetic_energy": "S 48%, F 44%"}, {"frequency_cm-1": 173, "symmetry": "Bg", "relative_intensity": null, "raman_active": true, "kinetic_energy": "S 55%, F 40%"}, {"frequency_cm-1": 179, "symmetry": "Bg", "relative_intensity": null, "raman_active": true, "kinetic_energy": "F 62%, V 26%"}, {"frequency_cm-1": 180, "symmetry": "Bu (⊥ b)", "relative_intensity": 2, "raman_active": false, "kinetic_energy": "F 79%, S 17%"}, {"frequency_cm-1": 182, "symmetry": "Ag", "relative_intensity": null, "raman_active": true, "kinetic_energy": "F 51%, S 38%"}, {"frequency_cm-1": 183, "symmetry": "Au (∥ b)", "relative_intensity": 0, "raman_active": false, "kinetic_energy": "S 62%, F 33%"}, {"frequency_cm-1": 191, "symmetry": "Ag", "relative_intensity": null, "raman_active": true, "kinetic_energy": "F 90%"}, {"frequency_cm-1": 196, "symmetry": "Au (∥ b)", "relative_intensity": 1, "raman_active": false, "kinetic_energy": "F 89%"}, {"frequency_cm-1": 197, "symmetry": "Bu (⊥ b)", "relative_intensity": 3, "raman_active": false, "kinetic_energy": "S 43%, F 41%, V 16%"}, {"frequency_cm-1": 198, "symmetry": "Bg", "relative_intensity": null, "raman_active": true, "kinetic_energy": "F 65%, V 28%"}, {"frequency_cm-1": 225, "symmetry": "Bu (⊥ b)", "relative_intensity": 2, "raman_active": false, "kinetic_energy": "F 46%, S 45%"}, {"frequency_cm-1": 225, "symmetry": "Au (∥ b)", "relative_intensity": 14, "raman_active": false, "kinetic_energy": "F 47%, S 45%"}, {"frequency_cm-1": 236, "symmetry": "Ag", "relative_intensity": null, "raman_active": true, "kinetic_energy": "F 84%"}, {"frequency_cm-1": 237, "symmetry": "Bg", "relative_intensity": null, "raman_active": true, "kinetic_energy": "F 65%, V 33%"}, {"frequency_cm-1": 239, "symmetry": "Bu (⊥ b)", "relative_intensity": 4, "raman_active": false, "kinetic_energy": "F 60%, V 26%"}, {"frequency_cm-1": 243, "symmetry": "Ag", "relative_intensity": null, "raman_active": true, "kinetic_energy": "S 45%, V 38%, F 17%"}, {"frequency_cm-1": 245, "symmetry": "Au (∥ b)", "relative_intensity": 3, "raman_active": false, "kinetic_energy": "F 81%"}, {"frequency_cm-1": 257, "symmetry": "Bu (⊥ b)", "relative_intensity": 8, "raman_active": false, "kinetic_energy": "F 87%"}, {"frequency_cm-1": 257, "symmetry": "Bg", "relative_intensity": null, "raman_active": true, "kinetic_energy": "S 80%, F 18%"}, {"frequency_cm-1": 258, "symmetry": "Ag", "relative_intensity": null, "raman_active": true, "kinetic_energy": "V 44%, S 32%, F 24%"}, {"frequency_cm-1": 279, "symmetry": "Bg", "relative_intensity": null, "raman_active": true, "kinetic_energy": "F 73%, V 26%"}, {"frequency_cm-1": 289, "symmetry": "Au (∥ b)", "relative_intensity": 18, "raman_active": false, "kinetic_energy": "V 52%, F 47%"}, {"frequency_cm-1": 290, "symmetry": "Bu (⊥ b)", "relative_intensity": 15, "raman_active": false, "kinetic_energy": "F 68%, V 32%"}, {"frequency_cm-1": 324, "symmetry": "Ag", "relative_intensity": null, "raman_active": true, "kinetic_energy": "V 61%, F 29%"}, {"frequency_cm-1": 338, "symmetry": "Bg", "relative_intensity": null, "raman_active": true, "kinetic_energy": "F 51%, V 46%"}, {"frequency_cm-1": 345, "symmetry": "Ag", "relative_intensity": null, "raman_active": true, "kinetic_energy": "F 96%", "motion": "stretches V–F"}, {"frequency_cm-1": 346, "symmetry": "Bg", "relative_intensity": null, "raman_active": true, "kinetic_energy": "F 81%, V 19%", "motion": "stretches V–F"}, {"frequency_cm-1": 351, "symmetry": "Au (∥ b)", "relative_intensity": 2, "raman_active": false, "kinetic_energy": "F 68%, V 32%", "motion": "stretches V–F"}, {"frequency_cm-1": 353, "symmetry": "Bu (⊥ b)", "relative_intensity": 0, "raman_active": false, "kinetic_energy": "F 65%, V 35%", "motion": "stretches V–F"}, {"frequency_cm-1": 420, "symmetry": "Bu (⊥ b)", "relative_intensity": 72, "raman_active": false, "kinetic_energy": "F 70%, V 30%", "motion": "stretches V–F"}, {"frequency_cm-1": 440, "symmetry": "Au (∥ b)", "relative_intensity": 14, "raman_active": false, "kinetic_energy": "F 77%, V 22%", "motion": "stretches V–F"}, {"frequency_cm-1": 490, "symmetry": "Ag", "relative_intensity": null, "raman_active": true, "kinetic_energy": "F 98%", "motion": "stretches V–F"}, {"frequency_cm-1": 499, "symmetry": "Bg", "relative_intensity": null, "raman_active": true, "kinetic_energy": "F 92%", "motion": "stretches V–F"}, {"frequency_cm-1": 517, "symmetry": "Au (∥ b)", "relative_intensity": 50, "raman_active": false, "kinetic_energy": "F 78%, V 22%", "motion": "stretches V–F"}, {"frequency_cm-1": 521, "symmetry": "Ag", "relative_intensity": null, "raman_active": true, "kinetic_energy": "F 76%, V 24%", "motion": "stretches V–F"}, {"frequency_cm-1": 544, "symmetry": "Bu (⊥ b)", "relative_intensity": 100, "raman_active": false, "kinetic_energy": "F 87%", "motion": "stretches V–F"}, {"frequency_cm-1": 587, "symmetry": "Bg", "relative_intensity": null, "raman_active": true, "kinetic_energy": "F 75%, V 24%", "motion": "stretches V–F"}, {"frequency_cm-1": 608, "symmetry": "Au (∥ b)", "relative_intensity": 67, "raman_active": false, "kinetic_energy": "F 69%, V 30%", "motion": "stretches V–F"}, {"frequency_cm-1": 610, "symmetry": "Bu (⊥ b)", "relative_intensity": 34, "raman_active": false, "kinetic_energy": "F 68%, V 31%", "motion": "stretches V–F"}, {"frequency_cm-1": 613, "symmetry": "Ag", "relative_intensity": null, "raman_active": true, "kinetic_energy": "F 64%, V 32%", "motion": "stretches V–F"}, {"frequency_cm-1": 630, "symmetry": "Bg", "relative_intensity": null, "raman_active": true, "kinetic_energy": "F 69%, V 29%", "motion": "stretches V–F"}, {"frequency_cm-1": 676, "symmetry": "Bg", "relative_intensity": null, "raman_active": true, "kinetic_energy": "S 97%", "motion": "stretches S–S"}, {"frequency_cm-1": 677, "symmetry": "Ag", "relative_intensity": null, "raman_active": true, "kinetic_energy": "S 96%", "motion": "stretches S–S"}]}, "ground_state": {"method": "r²SCAN+U", "program": "dft", "energy_above_hull_meV_per_atom": 275, "magnetic_order": "antiferromagnetic"}, "notes_on_the_results": {"notes": ["The Born charges, as means over directions and each element's atoms, are 3.34 for V, 0.64 for S and −1.33 for F. A line's dipole needn't follow from the mean Born charges, since their principal values run from 2.67 to 3.94 for V, from 0.30 to 1.23 for S and from −3.28 to −0.27 for F.", "The remaining notes are on the crystal's structure and ground state.", "The crystal's relaxation moved far from the starting structure."]}, "run_times": {"this_property": ["r²SCAN+U finite-difference Γ-point phonons with their ground state (20 atoms, 72 k-points, spin-polarised): 22 min on 16 vCPUs (Intel Xeon).", "r²SCAN+U single point with Berry-phase polarisation, 31 runs (20 atoms, 168 k-points, spin-polarised): 34 s to 2.3 min each on 16 vCPUs, summing to 40 min.", "HSE06 single point (20 atoms, 36 k-points, spin-polarised): 15 min on 16 vCPUs (Intel Xeon).", "HSE06 DFPT permittivity and Born charges with their ground state (20 atoms, 36 k-points, further k-points of its own for the field's response, spin-polarised): 13 min on 32 vCPUs (Intel Xeon).", "Together these used 27 vCPU-hours."]}}